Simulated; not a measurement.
{"step": "Al(CH3)F2* → Al(CH3)F* + F*", "face": "W(110)", "about": "Part of a network of reactions for the thermal atomic layer deposition of W on itself. The slab was cut from the crystal at rev-vdW-DF2's lattice (a = 3.172 Å), and is 6.7 Å thick, with its lowest 50% of atoms held. In rev-vdW-DF2's tests of this slab with Cl, CO and an adatom, a finer k-mesh than the energies' moved an energy of adsorption by up to 0.04 eV (2.1%), a wider cell (where the site was the same) by 0.010 eV (0.5%), and more held layers by 0.02 eV (0.8%), where the percentages are of those energies' mean size.", "method": "Plane-wave PAW DFT in our DFT code. rev-vdW-DF2 made the structures and vibrations, from starts that learned potentials proposed, and r²SCAN+rVV10, optB88-vdW and RPBE are single points on those structures. optB88-vdW is close kin to rev-vdW-DF2, so their agreement shows little, and RPBE has no dispersion, so it binds large fragments too weakly. A star marks what is adsorbed. Each fragment is alone in its cell on a clean face, where a film that grows is crowded and rough. Energies are electronic, with no zero-point energy unless they say so. The slab is W64, with its lowest 32 atoms held, in a cell of 1.14 nm² by 25 Å, with a dipole correction. Its k-mesh is 3×3 for structures and 3×3 for energies, which are extrapolated from a Gaussian smearing of 0.2 eV. Each energy had a search for lower electronic states. rev-vdW-DF2's also tested for a magnet, and the other methods have spin only where it found one. Wavenumbers are with the slab held still, so by the reduced mass the stretch of a bond to one of its atoms is too low, by up to about half where that atom is much the lighter. Reactants and products are each at their lowest found, and apart, from runs that aren't among those timed here. Free molecules and solids were relaxed in rev-vdW-DF2 too, in cells and meshes of their own, and each method has one cutoff for them and the slab. Atoms count as bonded within 1.22 times the sum of their covalent radii plus 0.1 Å, and hollows of different stacking aren't told apart.", "search": "The learned potential PET-MAD began 18 scans and 40 guesses with the bonds half made, and refined the lowest, which it also tried at 24 other places. Another learned potential climbed from 32 copies of the lowest tops. DFT tried 3 of the lowest paths, and a lower one may exist. Moves between sites and conformers are taken to be faster than the step. One calculator jumped between all these structures, which is the likely cause of any warning on its trajectory's energy.", "known_errors": ["Against 15 barriers of small molecules on Ru, Rh, Ir and NiAl, derived from measurements (three are those of functionals that match molecular beams, one of them RPBE), the mean absolute error was 0.41 eV (46% of the mean size) in rev-vdW-DF2, 0.50 (55%) in r²SCAN+rVV10, 0.35 (39%) in optB88-vdW and 0.16 (18%) in RPBE. On average rev-vdW-DF2 put the 7 from the gas 0.56 eV (77%) too low, the 5 splittings on the surface 0.29 eV (31%) too low and the 3 recombinations 0.28 eV (22%) too high. In rev-vdW-DF2, 29 differences between them of over 0.2 eV (0.87 on average) were 58% off, and 86% had the right sign. So rev-vdW-DF2 missed our pass mark (0.2 eV and 25%, with differences under 50% off and 85% right in sign). RPBE met it. Trends between faces are barely tested. No measured case had a halogen, a precursor or a large ligand, or was on Mo or a silicide.", "In all 26 whole reactions that were checked against tabulated enthalpies (of metal halides, carbonyls and RuO₄), all four methods put the way from the gaseous precursor to the film too far uphill, by a mean 1.6 to 1.9 eV a molecule (47% to 57% of the mean size). Their spread doesn't show this error, and how it's shared among the steps is unknown.", "A random 162 steps were searched again on PET-MAD alone, about three times as hard and from another seed. In rev-vdW-DF2 its top was over 0.1 eV lower (about 14% of a typical barrier) in 24, and that much higher in 11. Only 10 of the lower ones were converged saddles that lead to the products, and those were at most 0.5 eV lower.", "As a test of the program alone, VASP made r²SCAN+rVV10 single points on the same structures for 1099 steps of smaller fragments without spin. Its barriers differed from our DFT code's by a mean 0.004 eV (0.6% of their mean size), and by at most 0.03."], "outcome": "The top is a saddle that was converged on DFT's forces, with a negative curvature along its mode. DFT relaxations from its two sides gave the structures before and after it. Those could stop at 0.05 eV/Å, so either may be a shelf and no true minimum.", "top_above_the_reactants_eV": {"rev-vdW-DF2": 0.63, "r²SCAN+rVV10": 0.7, "optB88-vdW": 0.65, "RPBE": 0.57, "range": "0.13 eV, 20% of their mean size (0.07 eV without RPBE)"}, "top_above_the_free_molecule_eV": {"rev-vdW-DF2": -1.22, "r²SCAN+rVV10": -1.55, "optB88-vdW": -1.23, "RPBE": -0.55, "range": "1.00 eV, 88% of their mean size (0.33 eV without RPBE)", "signs": "agree"}, "reaction_energy_eV": {"rev-vdW-DF2": 0.52, "r²SCAN+rVV10": 0.54, "optB88-vdW": 0.58, "RPBE": 0.52, "range": "0.06 eV, 11% of their mean size (0.06 eV without RPBE)", "signs": "agree"}, "rates": {"about": "By transition-state theory, at kT/h over the highest in free energy of the top and the two sides, with no tunnelling, diffusion or count of equivalent paths. Where two fragments meet, a constant is per site, and is to be multiplied by both coverages. The adsorbate's atoms vibrate harmonically on a rigid slab, with imaginary modes and those under 50 cm⁻¹ raised to that, which understates the entropy of what is loosely bound.", "°C": [200, 300, 400], "forward": {"rev-vdW-DF2_zero_point_change_to_the_top_eV": -0.02, "rev-vdW-DF2_prefactor_over_the_top_at_300_°C_per_s": "1.2e+13", "log10_rate_constant_per_s": {"rev-vdW-DF2": [6.6, 7.7, 8.5], "r²SCAN+rVV10": [5.9, 7.1, 8.1], "optB88-vdW": [6.3, 7.5, 8.4], "RPBE": [7.3, 8.3, 9.0], "range": [1.4, 1.2, 0.9], "range_without_RPBE": [0.7, 0.6, 0.4]}}, "backward": {"rev-vdW-DF2_zero_point_change_to_the_top_eV": 0.0, "rev-vdW-DF2_prefactor_over_the_top_at_300_°C_per_s": "1.9e+12", "log10_rate_constant_per_s": {"rev-vdW-DF2": [11.1, 11.3, 11.4], "r²SCAN+rVV10": [10.5, 10.8, 11.0], "optB88-vdW": [11.4, 11.5, 11.6], "RPBE": [11.8, 11.8, 11.9], "range": [1.3, 1.0, 0.9], "range_without_RPBE": [0.9, 0.7, 0.6]}}, "from_the_gas": {"about": "Of an ideal gas that is trapped at every collision, and then either leaves or takes this step, on 15 sites a nm².", "collisions_per_site_and_s_at_10_Pa": [9000.0, 8200.0, 7600.0], "log10_chance_per_collision": {"rev-vdW-DF2": [0.0, 0.0, 0.0], "r²SCAN+rVV10": [0.0, 0.0, 0.0], "optB88-vdW": [0.0, 0.0, 0.0], "RPBE": [0.0, -0.2, -0.5], "range": [0.0, 0.2, 0.5], "range_without_RPBE": [0.0, 0.0, 0.0]}}}, "in_rev-vdW-DF2": {"apart": {"Al(CH3)F2*": "Al to 3 W; F to 1 W (×2)", "Al(CH3)F*": "Al to 4 W; F to 1 W", "F*": "F to 2 W"}, "along_the_path": {"before": {"eV_against_the_top_on_the_structures_mesh": -0.61, "parting_Al1–F6_Å": 1.8, "bonded": "Al to 3 W; F to 1 W (×2)"}, "top": {"eV_against_the_top_on_the_structures_mesh": 0.0, "parting_Al1–F6_Å": 3.01, "bonded": "Al to 3 W; F to 1 W (×2)"}, "after": {"eV_against_the_top_on_the_structures_mesh": -0.11, "parting_Al1–F6_Å": 4.07, "bonded": "Al to 4 W; F to 1 W (×2)"}}, "at_the_top": {"bonds_to_the_slab_Å": {"Al1–W(s)": [2.64, 2.9, 3.22], "F6–W(s)": [1.92], "F7–W(s)": [2.22]}, "own_bonds_Å": {"Al1–C2": 1.95, "C2–H3": 1.1, "C2–H4": 1.1, "C2–H5": 1.1, "Al1–F7": 1.78}, "bader_charge_e": -0.37, "bader_charges_e": {"Al1": 1.83, "C2": -0.73, "H3": 0.02, "H4": 0.02, "H5": 0.01, "F6": -0.67, "F7": -0.85}, "work_function_eV": {"clean": 5.02, "with_it": 4.94}, "d_band_centre_of_the_bonded_atoms_when_clean_eV": 0.0, "largest_move_of_a_slab_atom_Å": 0.21, "wavenumbers_cm-1": "53i 32i 69 89 113 119 125 161 217 309 523 535 632 649 665 1165 1391 1397 2939 3017 3028", "structure_Å": "Al1 0.00 0.00 2.37; C2 0.61 0.12 4.21; H3 -0.21 -0.09 4.92; H4 1.42 -0.61 4.39; H5 1.02 1.12 4.43; F6 -0.74 -2.91 2.13; F7 -1.76 -0.27 2.27; W(s) -1.72 -0.38 0.06; W(s) 1.09 -0.35 -0.02; W(s) 0.13 2.21 0.02; W(s) -0.78 -3.00 0.21"}}, "notes": ["No barrier was sought between the gas and its adsorbed state."], "run_times": ["a search for a fragment's poses with the learned potential PET-MAD (71 atoms): 455 s on 16 vCPUs (AMD EPYC).", "a search for a step's saddles with the learned potential PET-MAD (71 atoms): 466 s on 16 vCPUs (AMD EPYC).", "rev-vdW-DF2 search for a saddle and its ends in our DFT code, with the learned potential PET-MAD choosing the steps (71 atoms): 1,419 s on 16 vCPUs (AMD EPYC).", "rev-vdW-DF2 relaxation of a slab in our DFT code (64 atoms): 78 s on 16 vCPUs (Intel Xeon).", "rev-vdW-DF2 single point on a slab in our DFT code, with a search for lower electronic states, 3 runs (64 to 71 atoms): 122 to 602 s each on 16 vCPUs (AMD EPYC, Intel Xeon).", "r²SCAN+rVV10 single point on a slab in our DFT code, with a search for lower electronic states, 2 runs (64 to 71 atoms): 151 to 157 s each on 16 vCPUs (AMD EPYC).", "optB88-vdW single point on a slab in our DFT code, with a search for lower electronic states, 2 runs (64 to 71 atoms): 45 to 136 s each on 16 vCPUs (AMD EPYC, Intel Xeon).", "RPBE single point on a slab in our DFT code, with a search for lower electronic states, 2 runs (64 to 71 atoms): 29 to 56 s each on 16 vCPUs (AMD EPYC).", "searches for saddles and their ends with a learned potential, and not DFT (71 atoms): 24 s on one shared H100.", "rev-vdW-DF2 force constants of an adsorbate by finite differences in our DFT code, 2 runs (71 atoms): 705 to 1,498 s each on 16 vCPUs (AMD EPYC, Intel Xeon)."]}